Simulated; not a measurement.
{"formula": "CuTi2Se4", "space_group": "Fd-3m", "property": "relaxed structure and formation energy", "method": {"name": "r²SCAN", "program": "dft", "known_error": "On compounds other than oxides and halides in our tests, it missed measured formation enthalpies by 0.06 eV per atom and volumes by 1.6% on average. Its competing phases and elements may have used any of our builds. Put on one zero, their energies agreed within 0.13 meV per atom in nine of ten, but about one magnetic run in fifty ended in another state."}, "notes": ["A learned potential took the relaxation's first steps, and DFT finished it. No distortion of lower symmetry was looked for, except any that an order of spins or orbitals brings, so the crystal may be unstable against one.", "The hull is built from a list of measured and predicted phases of these elements, in the same method. Most of those were relaxed by a learned potential and then loosely by DFT, which in a few left the potential's cell as it was.", "In our tests the cohesive energies of 22 transition metals missed by 0.4 eV per atom on average, and a compound carries its elements' errors in proportion.", "The states at the Fermi level are averaged over about 0.1 eV.", "The formation energy is relative to fcc Cu, ω-Ti (lower in r²SCAN than its usual form) and trigonal Se.", "Our list of phases has no other structure of this formula, so none was compared.", "Without a U, r²SCAN can turn an insulating sulfide or selenide with moments into a metal, as r²SCAN did GaV₄S₈ in our tests, though most such metals had no gap in HSE06 either."], "caution": "Some of these results are doubtful; see the notes after them.", "structure": {"origin_choice": 2, "cell": {"a": 10.52}, "sites": [["Cu", "8a", 0.125, 0.125, 0.125], ["Ti", "16d", 0.5, 0.5, 0.5], ["Se", "32e", 0.2545, 0.2545, 0.2545]], "relaxed_in": "r²SCAN", "before_relaxation": {"source": "a calculated one from the Alexandria database", "space_group": "Fd-3m", "origin_choice": 2, "cell": {"a": 10.572}, "sites": [["Cu", "8a", 0.125, 0.125, 0.125], ["Ti", "16d", 0.5, 0.5, 0.5], ["Se", "32e", 0.2547, 0.2547, 0.2547]]}}, "values": {"formation_energy_eV_per_atom": -1.108, "energy_above_hull_meV_per_atom": 4, "cohesive_energy_eV_per_atom": 4.45, "band_gap_eV": 0.0, "states_at_fermi_level_per_eV_per_atom": 0.47, "unenhanced_sommerfeld_coefficient_mJ_per_K2_per_mol_of_atoms": 1.1, "density_g_per_cm3": 5.42, "volume_Å3_per_atom": 20.79, "magnetic_order": "ferromagnetic", "kind_of_order_is_decided_in_this_method": true, "net_moment_μB_per_formula_unit": 0.97, "dimensions_of_bonding": 3, "is_polar": false, "nearest_neighbours_Å": {"Cu–Se": 2.36, "Ti–Se": 2.58}, "neighbours": {"Cu": "4 Se at 2.36 Å [CuSe₄ tetrahedron]", "Ti": "6 Se at 2.58 Å [TiSe₆ octahedron]", "Se": "1 Cu at 2.36 Å and 3 Ti at 2.58 Å"}, "shortest_distances_of_other_pairs_Å": {"Ti–Ti": 3.72}, "lowest_mixture_of_other_formulas": [{"formula": "TiSe2", "space_group": "P-3m1", "share_of_atoms": 0.857, "formation_energy_eV_per_atom": -1.297, "structure_is_from": "the Materials Project"}, {"formula": "Cu", "share_of_atoms": 0.143}], "energy_above_that_mixture_meV_per_atom": 4}, "notes_on_the_results": {"notes": ["Through its 4 Se, Cu shares corners with 12 Ti. Through its 6 Se, Ti shares edges with 6 Ti, and corners with 6 Cu.", "The relaxed crystal is itself among the listed phases, one built by analogy with a form of CuTi₂S₄.", "DFT often gives a metal weak moments that the real one lacks, so this one's may not be real."]}, "run_times": {"relaxation_and_ground_state": ["The learned potential PET-MAD, first guess at the structure, which DFT may not use (14 atoms): 14 s on 4 vCPUs (AMD EPYC).", "r²SCAN single point, 5 runs: from 11 s (14 atoms, 5×5×5 k-mesh, light settings) to 74 s (28 atoms, 25 k-points, spin-polarised) on 4 vCPUs (Intel Xeon), summing to 2.3 min.", "r²SCAN single point, 4 runs (spin-polarised): from 20 s (14 atoms, 7×7×7 k-mesh) to 94 s (28 atoms, 256 k-points) on 16 vCPUs (Intel Xeon), summing to 3.4 min.", "r²SCAN relaxation, 5 runs (spin-polarised): from 10 s (14 atoms, 5×5×5 k-mesh, 5 steps) to 5.1 min (28 atoms, 256 k-points, 7 steps) on 16 vCPUs, summing to 9.1 min.", "r²SCAN single point, 3 runs (spin-polarised, light settings): from 71 s to 2.9 min (both of those: 28 atoms, 64 k-points) on 16 vCPUs (Intel Xeon), summing to 5.5 min.", "r²SCAN single point with band energies (14 atoms, 8×8×8 k-mesh, bands at 47 k-points, spin-polarised): 21 s on 16 vCPUs (Intel Xeon).", "Together these used 5.1 vCPU-hours."]}}